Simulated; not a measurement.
{"formula": "Na2SrBiF8", "space_group": "Pmmm", "property": "relaxed structure and formation energy", "method": {"name": "r²SCAN", "program": "dft", "known_error": "On oxides and halides in our tests, it missed measured formation enthalpies by 0.07 eV per atom and volumes by 1% on average. Its competing phases and elements may have used any of our builds. Put on one zero, their energies agreed within 0.13 meV per atom in nine of ten, but about one magnetic run in fifty ended in another state."}, "notes": ["A learned potential took the relaxation's first steps, and DFT finished it. No distortion of lower symmetry was looked for, except any that an order of spins or orbitals brings, so the crystal may be unstable against one.", "The values with spin–orbit coupling rest on a further run, with no atom moved. All the others leave it out. In our tests on four compounds of Pb, formation energies lay 0.12 eV per atom below measured enthalpies on average without the coupling, and 0.03 below with it.", "The hull is built from a list of measured and predicted phases of these elements, in the same method. Most of those were relaxed by a learned potential and then loosely by DFT, which in a few left the potential's cell as it was.", "Without spin–orbit coupling, which lowers free atoms of Tl, Pb, Bi and Po, the cohesive energy is too high.", "The states at the Fermi level are averaged over about 0.1 eV.", "A label such as F1 counts that element's sites, in the structure's order.", "The formation energy is relative to bcc Na, fcc Sr (ferromagnetic in r²SCAN, unlike the real metal; the moments lower that metal by about 8 meV per Sr atom), rhombohedral Bi and F₂ molecules.", "Our list of phases has no other structure of this formula, so none was compared."], "caution": "Some of these results are doubtful; see the notes after them.", "values": {"formation_energy_eV_per_atom": -2.965, "energy_above_hull_meV_per_atom": 80, "cohesive_energy_eV_per_atom": 4.07, "band_gap_eV": 0.0, "states_at_fermi_level_per_eV_per_atom": 0.2, "unenhanced_sommerfeld_coefficient_mJ_per_K2_per_mol_of_atoms": 0.47, "density_g_per_cm3": 4.78, "volume_Å3_per_atom": 14.33, "magnetic_order": "none", "formation_energy_with_spin_orbit_eV_per_atom": -2.916, "band_gap_with_spin_orbit_eV": 0.0, "states_at_fermi_level_with_spin_orbit_per_eV_per_atom": 0.2, "dimensions_of_bonding": 3, "is_polar": false, "nearest_neighbours_Å": {"Bi–F": 2.19, "Na–F": 2.28, "Sr–F": 2.42}, "neighbours": {"Na": "8 F (2 at 2.28, 4 at 2.47 and 2 at 2.63 Å) [NaF₈ cube]", "Sr": "8 F (4 at 2.42 and 4 at 2.57 Å) [SrF₈ cube]", "Bi": "8 F (4 at 2.19 and 4 at 2.31 Å) [BiF₈ cube]", "F1": "2 Na at 2.28 Å and 2 Sr at 2.42 Å", "F2": "2 Bi at 2.31 Å (117° apart) and 2 Na at 2.63 Å", "F3": "1 Bi at 2.19 Å, 2 Na at 2.47 Å and 1 Sr at 2.57 Å"}, "shortest_distances_of_other_pairs_Å": {"Na–Na": 3.65, "Na–Sr": 3.86, "Sr–Sr": 3.93, "Bi–Bi": 3.93, "Sr–Bi": 3.93}, "lowest_mixture_of_other_formulas": [{"formula": "Na3BiF8", "space_group": "C2/c", "share_of_atoms": 0.5, "formation_energy_eV_per_atom": -2.581, "structure_is_by_analogy": true}, {"formula": "NaSrBiF6", "space_group": "P3", "share_of_atoms": 0.375, "formation_energy_eV_per_atom": -3.265, "structure_is_from": "our own calculations"}, {"formula": "SrF2", "space_group": "Fm-3m", "share_of_atoms": 0.125, "formation_energy_eV_per_atom": -4.24, "structure_is_from": "the Materials Project"}], "energy_above_that_mixture_meV_per_atom": 80}, "structure": {"cell": {"a": 3.929, "b": 5.562, "c": 7.87}, "sites": [["Na", "2q", 0, 0, 0.2322], ["Sr", "1f", 0.5, 0.5, 0], ["Bi", "1h", 0.5, 0.5, 0.5], ["F", "2m", 0, 0.2465, 0], ["F", "2n", 0, 0.283, 0.5], ["F", "4v", 0.5, 0.2602, 0.2792]], "relaxed_in": "r²SCAN", "before_relaxation": {"source": "a calculated one from the Alexandria database", "space_group": "Pmmm", "cell": {"a": 3.982, "b": 5.661, "c": 7.993}, "sites": [["Na", "2q", 0, 0, 0.2335], ["Sr", "1f", 0.5, 0.5, 0], ["Bi", "1h", 0.5, 0.5, 0.5], ["F", "2m", 0, 0.2476, 0], ["F", "2n", 0, 0.283, 0.5], ["F", "4v", 0.5, 0.2613, 0.2784]]}}, "notes_on_the_results": {"notes": ["Through its 8 F, Na shares edges with 4 Na, 4 Sr and 4 Bi. Through its 8 F, Sr shares edges with 8 Na, 2 Sr and 2 Bi. Through its 8 F, Bi shares edges with 8 Na, 2 Sr and 2 Bi.", "No moments survive from a start with parallel spins.", "Its Fermi level lies about 0.4 eV below a gap of about 5.6 eV, with 1 hole between them for every 12 atoms.", "By the formula's charges, its Bi has a partly filled s shell, so in the real crystal those ions may split into two valences and open a gap. In our tests BaBiO₃, SrBiO₃ and BiO₂ were metals with one Bi site, but had gaps in lower forms with two."]}, "run_times": {"relaxation_and_ground_state": ["The learned potential PET-MAD, first guess at the structure, which DFT may not use (12 atoms): 18 s on 4 vCPUs (AMD EPYC).", "r²SCAN single point, 4 runs (12 atoms): from 10 s (144 k-points, light settings) to 27 s (500 k-points) on 4 vCPUs (Intel Xeon), summing to 82 s.", "r²SCAN relaxation (12 atoms, 210 k-points, 6 steps): 9 s on 16 vCPUs (Intel Xeon).", "r²SCAN single point with band energies (12 atoms, 280 k-points, bands at 240 k-points): 8 s on 16 vCPUs (Intel Xeon).", "r²SCAN single point with density of states (12 atoms, 108 k-points, 864-point k-mesh for the density of states): 10 s on 16 vCPUs (Intel Xeon).", "r²SCAN+SOC single point with density of states (12 atoms, 108 k-points, 864-point k-mesh for the density of states): 39 s on 16 vCPUs (Intel Xeon).", "Together these used 24 vCPU-minutes."]}}